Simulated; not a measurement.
{"formula": "RbCrF6", "space_group": "R-3", "property": "a calculation that gave no result", "of": {"calculation": "the dielectric response"}, "method": {"name": "the dielectric response, for the crystal as relaxed in r²SCAN+U (U = 1 eV on Cr)", "program": "dft"}, "notes": ["Perturbation theory here doesn't take r²SCAN+U with spin. So this calculation moves atoms for the vibrations and the Born charges, and takes the electronic permittivity from HSE06, or failing that from PBEsol. It also repeats the whole in PBEsol, for comparison.", "The remaining notes are on the crystal's structure and ground state.", "In our tests on five chlorides and bromides, the gap in r²SCAN with a U was up to 1.5 eV too narrow. We have tested no fluoride, whose gap may be several eV too narrow.", "r²SCAN+U can choose the wrong magnetic order, or give one to a crystal that really has none."], "caution": "The crystal's structure or ground state is in some doubt; see the notes after the results.", "structure": {"cell": {"a": 7.46, "c": 7.44}, "sites": [["Rb", "3a", 0, 0, 0], ["Cr", "3b", 0, 0, 0.5], ["F", "18f", 0.0591, 0.2165, 0.6371]], "relaxed_in": "r²SCAN+U (U = 1 eV on Cr)", "starting_structure": "a calculated one from the Materials Project"}, "ground_state": {"method": "r²SCAN+U", "program": "dft", "energy_above_hull_meV_per_atom": 0, "magnetic_order": "ferromagnetic", "kind_of_order_is_decided_in_this_method": false}, "notes_on_the_results": {"notes": ["With an atom moved, the magnetic atoms' orbitals changed their filling, so the response couldn't be followed.", "The remaining notes are on the crystal's structure and ground state.", "The magnetic order is undecided, since the lowest states are too close to rank with confidence."]}, "run_times": {"this_calculation": ["r²SCAN+U single point with Berry-phase polarisation, 6 runs (8 atoms, 8×8×8 k-mesh, spin-polarised): 8 to 45 s each on 16 vCPUs (AMD EPYC), summing to 3.5 min."]}}